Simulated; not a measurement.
{"formula": "Sr2Cu3GaGe4", "space_group": "P-4m2", "property": "Bader charges", "method": {"name": "r²SCAN, with Bader's analysis of the density", "program": "our DFT code", "known_error": "In our tests on over 100 crystals, our DFT code's and VASP's mean charges of an element differed by 0.01 e in the median, and by about 0.3 e at most, in perchlorates, where our DFT code's match a calculation with all the electrons."}, "notes": ["Sites are numbered by element in the order of the structure's list, and are given only where an element's atoms differ by 0.05 e or more.", "A Bader charge is not an oxidation state: in a salt it's usually smaller, and in an alloy it also counts how the atoms share the space.", "Our own script averages the atoms' charges, and gives any maximum of the density on a bond between two like atoms of a non-metal or metalloid to those atoms.", "Electrons between the atoms, as in an electride, count as an atom's unless the density has a maximum there."], "values": {"mean_charges_e": {"Sr": 1.37, "Cu": -0.24, "Ga": 0.14, "Ge": -0.54}, "charges_of_unlike_sites_e": {"Cu1": -0.12, "Cu2": -0.3, "Ge1": -0.34, "Ge2": -0.32, "Ge3": -0.76}, "mean_basin_volumes_Å3": {"Sr": 17.9, "Cu": 16.1, "Ga": 17.5, "Ge": 21.8}}, "structure": {"cell": {"a": 4.214, "c": 10.621}, "sites": [["Sr", "2g", 0, 0.5, 0.2544], ["Cu", "1a", 0, 0, 0], ["Cu", "2g", 0, 0.5, 0.6281], ["Ga", "1b", 0.5, 0.5, 0], ["Ge", "1c", 0.5, 0.5, 0.5], ["Ge", "1d", 0, 0, 0.5], ["Ge", "2g", 0, 0.5, 0.8608]], "relaxed_in": "r²SCAN", "starting_structure": "a calculated one from the Alexandria database"}, "ground_state": {"method": "r²SCAN", "program": "our DFT code", "energy_above_hull_meV_per_atom": 18, "magnetic_order": "none"}, "run_times": {"this_property": ["Our DFT code, r²SCAN single point with Bader charges (10 atoms, 486 k-points): 50 s on 4 vCPUs (AMD EPYC)."]}}